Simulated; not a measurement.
{"formula": "PaIrAl", "space_group": "P-62m", "property": "orbital make-up of the electronic states", "method": {"name": "r²SCAN, with Löwdin's projections of the states", "program": "our DFT code", "known_error": "In our tests on 61 crystals, our DFT code and VASP agreed within 0.05 eV on a centre and 1 point on a share nine times in ten, but another choice of orbitals often changes a share by 10 to 60% of itself, and typically moves a centre by 0.1 eV, or by 0.3 for an early metal's d and 0.7 for a metal's p."}, "notes": ["Our DFT code projects the states on free atoms' orbitals, made orthogonal by Löwdin's method, and our own script averages over energy, so counts and shares are approximate.", "A shell's centre is the mean energy of the middle 80% of its filled states, over all its element's atoms, and its marks are the means around their 10% and 90% points. Its count includes its share of the bonds, so a formally empty shell has one too.", "Energies are from the Fermi level, and states are counted down to −12 eV, or −17 for Pa 6d and Al 3p. A shell may have gaps between its marks, so its centre is a mean and needn't be a level. Weight in a distant band can pull a mark far out, and the centre too.", "In reality the 5f states of Pa are much changed by spin–orbit coupling and by correlation, which are left out, so their figures are only a rough guide.", "Densities of states are of both spins, and are converged to about 5%, except beside narrow peaks and in dips. Those at the Fermi level are averaged over about 0.1 eV, so beside a steep edge they take in its tail.", "The rest of the states lies in shells that aren't named, such as most elements' outer s, or in no orbital, as between the atoms. Most metals' empty p shells aren't projected on, so their neighbours' counts and shares take in part of that weight.", "The d shell of Pa is wide enough to take in part of the neighbours' states, so its weight in the filled states and at the Fermi level can be too high.", "These states are calculated without spin–orbit coupling, which would split Ir 5d.", "The remaining notes are on the crystal's structure and ground state.", "Few compounds of Pa have been made, so a missing competing phase is likelier than usual.", "DFT can miss strong correlation in the 5f bands of protactinium, so the real states at the Fermi level may be quite different."], "values": {"filled_shells": {"Pa 6d": {"electrons_per_atom": 3.2, "centre_eV": -3.18, "lower_mark_eV": -6.0, "upper_mark_eV": -0.6}, "Pa 5f": {"electrons_per_atom": 1.6, "centre_eV": -1.59, "lower_mark_eV": -3.9, "upper_mark_eV": -0.2}, "Ir 5d": {"electrons_per_atom": 7.8, "centre_eV": -3.46, "lower_mark_eV": -4.9, "upper_mark_eV": -2.0}, "Al 3p": {"electrons_per_atom": 2.0, "centre_eV": -3.15, "lower_mark_eV": -6.3, "upper_mark_eV": -0.6}}, "states_at_the_fermi_level_per_eV_per_atom": 0.49, "mean_states_per_eV_per_atom_in_ranges_from_the_fermi_level": {"−1.5 to 0 eV": 0.73, "−0.3 to 0 eV": 0.64, "0 to 0.3 eV": 0.78, "0 to 1.5 eV": 2.49}, "shares_at_the_fermi_level_percent": {"Pa 5f": 53, "Pa 6d": 26, "Al 3p": 8, "Ir 5d": 7, "the rest": 6}, "states_at_the_fermi_level_per_eV_per_atom_of_its_element": {"Pa 6d": 0.38, "Pa 5f": 0.78, "Ir 5d": 0.11, "Al 3p": 0.12}}, "structure": {"cell": {"a": 7.029, "c": 4.045}, "sites": [["Pa", "3f", 0.4194, 0, 0], ["Ir", "1a", 0, 0, 0], ["Ir", "2d", "1/3", "2/3", 0.5], ["Al", "3g", 0.7647, 0, 0.5]], "relaxed_in": "r²SCAN", "starting_structure": "a calculated one from the Alexandria database"}, "ground_state": {"method": "r²SCAN", "program": "our DFT code", "energy_above_hull_meV_per_atom": 0, "magnetic_order": "none"}, "notes_on_the_results": {"notes": ["Within 1.5 eV of the Fermi level the density of states, per eV and atom and averaged over about 0.1 eV, is highest (4.51) at +1.25 eV. Within 1.5 eV of the Fermi level it is lowest (0.43) at the lower end of that range."]}, "run_times": {"this_property": ["Our DFT code, r²SCAN single point with density of states (9 atoms, 324 k-points, 1,936-point k-mesh for the density of states): 40 s on 16 vCPUs (Intel Xeon)."]}}